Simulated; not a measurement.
{"formula": "BaYTl2", "space_group": "P4/mmm", "property": "electric field gradients and quadrupole couplings", "method": {"name": "r²SCAN", "program": "dft", "known_error": "In our tests on 74 crystals, 83 quadrupole couplings of various elements lay typically 10% from the measured ones, and within 25% four times in five, though small ones can be far off."}, "notes": ["The gradients are for atoms at rest. Vzz is the tensor's principal value of largest size. A coupling is the size of eQVzz/h, for the isotope's tabulated quadrupole moment Q (Stone, IAEA, INDC(NDS)-0833, 2021).", "Spin–orbit coupling is left out, which can move the gradients at and beside Tl. In our tests it moved some heavy elements' by next to nothing, and Bi's in Bi₂Se₃ by over half.", "We haven't compared a gradient at Tl with measurement, so the known error doesn't cover it."], "caution": "Some of these results are doubtful; see the notes after them.", "values": {"sites": {"Ba": {"Vzz_1e21_V_per_m2": -8.47, "asymmetry": 0.0, "Vzz_axis": "along c", "isotope": "137Ba", "quadrupole_coupling_size_MHz": 48.3, "highest_NQR_line_MHz": 24.2}, "Y": {"Vzz_1e21_V_per_m2": 5.44, "asymmetry": 0.0}, "Tl": {"Vzz_1e21_V_per_m2": 1.1, "asymmetry": 0.0}}}, "structure": {"cell": {"a": 3.986, "c": 8.113}, "sites": [["Ba", "1a", 0, 0, 0], ["Y", "1b", 0, 0, 0.5], ["Tl", "2h", 0.5, 0.5, 0.2923]], "relaxed_in": "r²SCAN", "starting_structure": "a calculated one from the Alexandria database"}, "ground_state": {"method": "r²SCAN", "program": "dft", "energy_above_hull_meV_per_atom": 17, "magnetic_order": "none"}, "notes_on_the_results": {"notes": ["At Y and Tl, a coarser mesh of k-points may change the gradient by up to a quarter, or by 0.04 × 10²¹ V/m² where it is small."]}, "run_times": {"this_property": ["r²SCAN single point with electric field gradients (4 atoms, 7,938 k-points): 15 s on 16 vCPUs (Intel Xeon).", "r²SCAN single point with electric field gradients (4 atoms, 3,072 k-points): 28 s on 4 vCPUs (Intel Xeon).", "Together these used 5.9 vCPU-minutes."]}}